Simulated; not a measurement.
{"formula": "LaYCo8B2", "space_group": "P6/mmm", "property": "electric field gradients and quadrupole couplings", "method": {"name": "r²SCAN", "program": "dft", "known_error": "In our tests on 74 crystals, none a known magnet or with a U, 83 quadrupole couplings lay typically 10% from the measured ones, but small ones can be far off, and in four salts with nearly degenerate d orbitals Fe's Mössbauer splittings were mostly 1.6 to 3 times too large."}, "notes": ["The gradients are for atoms at rest. Vzz is the tensor's principal value of largest size. A coupling is the size of eQVzz/h, for the isotope's tabulated quadrupole moment Q (Stone, IAEA, INDC(NDS)-0833, 2021). A site's number counts its element's sites in the structure's order.", "The remaining notes are on the crystal's structure and ground state.", "r²SCAN puts the magnetic metals Cr, Fe and Co too low in energy beside many of their compounds, so one that has been made can seem unstable, most of all where that element is among its competing phases.", "r²SCAN can give a metal moments that are too large, or that the real one lacks, and can choose the wrong order."], "caution": "Some of these results are doubtful; see the notes after them.", "structure": {"cell": {"a": 5.074, "c": 6.805}, "sites": [["La", "1a", 0, 0, 0], ["Y", "1b", 0, 0, 0.5], ["Co", "2c", "1/3", "2/3", 0], ["Co", "6i", 0.5, 0, 0.2905], ["B", "2d", "1/3", "2/3", 0.5]], "relaxed_in": "r²SCAN", "starting_structure": "a calculated one from the Materials Project"}, "values": {"sites": {"La": {"Vzz_1e21_V_per_m2": 7.53, "asymmetry": 0.03, "isotope": "139La", "quadrupole_coupling_size_MHz": 37.5, "highest_NQR_line_MHz": 8.04}, "Y": {"Vzz_1e21_V_per_m2": 8.66, "asymmetry": 0.21}, "Co1": {"Vzz_1e21_V_per_m2": -3.53, "asymmetry": 0.56, "isotope": "59Co", "quadrupole_coupling_size_MHz": 35.9, "highest_NQR_line_MHz": 7.43}, "Co2": {"Vzz_1e21_V_per_m2": -2.52, "asymmetry": 0.0, "isotope": "59Co", "quadrupole_coupling_size_MHz": 25.6, "highest_NQR_line_MHz": 5.49}, "B": {"Vzz_1e21_V_per_m2": -0.44, "asymmetry": 0.47, "Vzz_axis": "along c", "isotope": "11B", "quadrupole_coupling_size_MHz": 0.427, "highest_NQR_line_MHz": 0.221}}}, "ground_state": {"method": "r²SCAN", "program": "dft", "energy_above_hull_meV_per_atom": 75, "magnetic_order": "ferromagnetic"}, "notes_on_the_results": {"notes": ["By Löwdin's projections, B's p orbital along the axis of Vzz holds 1.01 electrons, and the two across it 0.92 each on average. These counts move charge from anions to cations, so they compare only between sites with like neighbours, and to about 0.03 electron. In our tests an imbalance of under 0.2 electron followed the gradient poorly.", "At La, Y, Co1 and Co2, a coarser mesh of k-points may change the gradient by up to a quarter, or by 0.04 × 10²¹ V/m² where it is small.", "The gradients are those of the magnetic state, whose order, uneven filling of the orbitals or slight distortion can give a site a gradient or an asymmetry that the structure's symmetry forbids. Where it makes a site's atoms differ, the largest is given. Vzz runs from −2.52 to +0.77 at Co2. An NQR line leaves out the hyperfine field of that order, which would split it.", "The remaining notes are on the crystal's structure and ground state.", "In its magnetic order, a distortion strains the crystal by up to 1.4% and shifts atoms by up to 0.02 Å, which is averaged out in the structure that is given.", "The search for the ground state has two passes, and its times and messages cover both. That descent is used where it ends clearly lower. The competing phases had no such descent, so a magnetic one may have a lower state too, which would raise the crystal against it.", "The filling of the orbitals can lower the symmetry, and so split sites and k-points that would be equivalent. The space group, polarity and names of k-points here are those of the structure with any slight distortion averaged out. To within 0.01 Å, the relaxed atoms themselves have the space group Cmmm."]}, "run_times": {"this_property": ["r²SCAN single point with electric field gradients, 2 runs (12 atoms, spin-polarised): 4.9 min (600 k-points) and 8.8 min (1,280 k-points) on 4 vCPUs (Intel Xeon).", "r²SCAN single point (12 atoms, 576 k-points, spin-polarised): 3.9 min on 4 vCPUs (Intel Xeon).", "Together these used 70 vCPU-minutes."]}}